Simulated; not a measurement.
{"formula": "Hf4RhAg", "space_group": "P4/mmm", "property": "orbital make-up of the electronic states", "method": {"name": "r²SCAN, with Löwdin's projections of the states", "program": "our DFT code", "known_error": "In our tests on 61 crystals, our DFT code and VASP agreed within 0.05 eV on a centre and 1 point on a share nine times in ten, but another choice of orbitals often changes a share by 10 to 60% of itself, and typically moves a centre by 0.1 eV, or by 0.3 for an early metal's d and 0.7 for a metal's p."}, "notes": ["Our DFT code projects the states on free atoms' orbitals, made orthogonal by Löwdin's method, and our own script averages over energy, so counts and shares are approximate.", "A shell's centre is the mean energy of the middle 80% of its filled states, over all its element's atoms, and its marks are the means around their 10% and 90% points. Its count includes its share of the bonds, so a formally empty shell has one too.", "Energies are from the Fermi level, and states are counted down to −12 eV, or −17 for Hf 5d. A shell may have gaps between its marks, so its centre is a mean and needn't be a level. Weight in a distant band can pull a mark far out, and the centre too.", "Densities of states are of both spins, and are converged to about 5%, except beside narrow peaks and in dips. Those at the Fermi level are averaged over about 0.1 eV, so beside a steep edge they take in its tail.", "The rest of the states lies in shells that aren't named, such as most elements' outer s, or in no orbital, as between the atoms. Most metals' empty p shells aren't projected on, so their neighbours' counts and shares take in part of that weight.", "These states are calculated without spin–orbit coupling, which would split Hf 5d."], "structure": {"cell": {"a": 3.233, "c": 11.24}, "sites": [["Hf", "2g", 0, 0, 0.3272], ["Hf", "2h", 0.5, 0.5, 0.1471], ["Rh", "1a", 0, 0, 0], ["Ag", "1d", 0.5, 0.5, 0.5]], "relaxed_in": "r²SCAN", "starting_structure": "a calculated one, made by putting other elements into a structure from the Materials Project or the Crystallography Open Database and relaxing it with the learned potential PET-OMat"}, "values": {"filled_shells": {"Hf 5d": {"electrons_per_atom": 3.0, "centre_eV": -1.81, "lower_mark_eV": -4.5, "upper_mark_eV": -0.5}, "Rh 4d": {"electrons_per_atom": 8.3, "centre_eV": -3.18, "lower_mark_eV": -4.4, "upper_mark_eV": -1.4}, "Ag 4d": {"electrons_per_atom": 9.7, "centre_eV": -5.39, "lower_mark_eV": -5.9, "upper_mark_eV": -4.4}}, "states_at_the_fermi_level_per_eV_per_atom": 0.51, "mean_states_per_eV_per_atom_in_ranges_from_the_fermi_level": {"−1.5 to 0 eV": 0.93, "−0.3 to 0 eV": 0.53, "0 to 0.3 eV": 0.46, "0 to 1.5 eV": 0.67}, "shares_at_the_fermi_level_percent": {"Hf 5d": 59, "Rh 4d": 19, "Ag 4d": 1, "the rest": 20}, "states_at_the_fermi_level_per_eV_per_atom_of_its_element": {"Hf 5d": 0.45, "Rh 4d": 0.59, "Ag 4d": 0.045}}, "ground_state": {"method": "r²SCAN", "program": "our DFT code", "energy_above_hull_meV_per_atom": 0, "magnetic_order": "none"}, "notes_on_the_results": {"notes": ["Within 1.5 eV of the Fermi level the density of states, per eV and atom and averaged over about 0.1 eV, is highest (1.66) at −0.75 eV. It stays above half of that from −1.18 to −0.43 eV. Within 1.5 eV of the Fermi level it is lowest (0.45) at +0.15 eV."]}, "run_times": {"this_property": ["Our DFT code, r²SCAN single point with density of states (6 atoms, 484 k-points, 2,400-point k-mesh for the density of states): 46 s on 4 vCPUs (AMD EPYC)."]}}